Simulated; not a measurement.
{"layers_of": "CH3", "formula": "CH3", "series": "Only the coverage changes.", "face": "Al₃Ta(110)", "about": "Part of a network of reactions for the thermal atomic layer deposition of Al3Ta on itself. The slab was cut from the crystal at rev-vdW-DF2's lattice (a = 3.846, c = 8.550 Å), and is 8.1 Å thick, with its lowest 57% of atoms held and Al outermost. In rev-vdW-DF2 it had the lowest surface energy of 23 endings of 9 low-index faces that aren't polar, each in its smallest cell, at chemical potentials midway between those of the film's equilibria with its two neighbouring solids. In rev-vdW-DF2's tests of this slab with Cl, CO and an adatom, a finer k-mesh than the energies' moved an energy of adsorption by up to 0.01 eV (0.7%), a wider cell (where the site was the same) by 0.01 eV (0.6%), and more held layers by 0.04 eV (2.3%), where the percentages are of those energies' mean size.", "method": "Plane-wave PAW DFT in our DFT code. rev-vdW-DF2 made the structures and vibrations, from starts that learned potentials proposed, and r²SCAN+rVV10, optB88-vdW and RPBE are single points on those structures. optB88-vdW is close kin to rev-vdW-DF2, so their agreement shows little. RPBE has no dispersion, so it binds large fragments too weakly, to the slab and to each other. A star marks what is adsorbed. Energies are electronic, with no zero-point energy unless they say so. PET-MAD ran with D3 dispersion. The slab is Al66Ta18, with its lowest 48 atoms held, in a cell of 1.40 nm² by 25 Å, with a dipole correction. Its k-mesh is 2×2 shifted for structures and 3×3 for energies, which are extrapolated from a Gaussian smearing of 0.2 eV. Each energy had a search for lower electronic states. rev-vdW-DF2's also tested for a magnet, and the other methods have spin only where it found one. Each layer is the lowest that was found with every copy whole and touching the slab, and with no atom of the slab over about 1.8 Å from its site. It has to repeat with the cell, so an order that doesn't fit is missed. Copies may not come within bonding distance, of about 1.25 single bonds, except by metal, Si or B atoms, or as bare P. Nothing here tests a layer against breaking up, or against a compound of the film.", "known_errors": ["Against 9 binding energies of H, O and small molecules on Ru, Rh and Ir, derived from measurements, the mean absolute error was 0.33 eV (29% of the mean size) in rev-vdW-DF2, 0.49 (43%) in r²SCAN+rVV10, 0.33 (29%) in optB88-vdW and 0.29 (25%) in RPBE. In rev-vdW-DF2, all of them were too strong. RPBE's error is mostly that of NH₃ and two alkanes, which it binds too weakly or not at all. In rev-vdW-DF2, 7 differences between them of over 0.2 eV (0.61 on average) were 25% off, and 100% had the right sign. So rev-vdW-DF2 missed our pass mark (0.2 eV and 25%, with differences under 50% off and 85% right in sign). Trends between faces are barely tested. No measured case had a halogen, a precursor or a large ligand, or was on Mo or a compound.", "Against the 7 densest layers seen in vacuum on Ru and Rh, the mean absolute error was 0.10 of a layer (17% of the mean size) in rev-vdW-DF2, 0.14 (23%) in r²SCAN+rVV10, 0.10 (17%) in optB88-vdW and 0.08 (14%) in RPBE. Ours end where one more molecule binds by under 30 kT, partly at assumed temperatures, and Cl's and Br's were 56% and 31% too dense in rev-vdW-DF2, though slow sticking may limit the measured ones. Against 2 measured falls of binding with coverage on Ru, the mean absolute error was 0.18 eV (41% of the mean size) in rev-vdW-DF2, 0.15 (34%) in r²SCAN+rVV10, 0.18 (40%) in optB88-vdW and 0.07 (16%) in RPBE. So rev-vdW-DF2 met our pass mark (20% in the layers, and 0.2 eV and 50% in the falls). No measured case was of a large ligand, or on Mo or a compound.", "For 42 random fragments and faces, a search twice as long from another seed differed by 0.010 eV a copy on average over 216 counts (4% of their mean change with coverage), and 0.24 at worst, where no atom of the slab had moved by over 0.8 Å. Where one had, it was 0.037 eV a copy on average over 69 counts (11% of their mean change with coverage), and 0.23 at worst.", "In 54 random cases with no spin in the narrower cells, VASP's r²SCAN+rVV10 gave the changes in a copy's mean energy with coverage within 0.011 eV of this program's on average (2.4% of their mean size), and 0.05 eV at worst."], "search": "At each count the learned potential PET-MAD began 80 to 96 relaxations, of ordered and random arrangements and of changes to the lowest. Another learned potential also ranked the lowest, with short anneals. DFT relaxed up to 4 of each count, and a lower one may exist.", "reaction": "CH3(g) → CH3*", "how_to_read": "A further copy's energy is the mean for those added since the row before. Structures have z from the clean slab's highest atom, and leave out H. Distances between copies leave out H. Only the last listed copy vibrates, with everything else still, and it needn't be a typical one.", "clean_face_in_rev-vdW-DF2": {"sides_Å": [[10.88, 0.0], [-2.72, 12.82]], "repeats_of_its_smallest_cell": 6, "work_function_eV": 4.01, "highest_atoms_Å": "Ta 2.72 0.00 -1.26; Ta 8.16 0.00 -1.26; Ta 5.44 4.28 -1.26; Ta 0.00 4.27 -1.26; Ta 2.72 8.55 -1.26; Ta 8.16 8.55 -1.26; Al 5.44 0.00 -1.05; Al 0.00 0.00 -1.05; Al 8.16 4.28 -1.05; Al 2.72 4.27 -1.05; Al 5.44 8.55 -1.05; Al 0.00 8.55 -1.05; Al 6.80 2.14 0.00; Al 1.36 2.14 0.00; Al -1.36 6.41 0.00; Al 4.08 6.41 0.00; Al 6.80 10.69 0.00; Al 1.36 10.69 0.00; Al 4.08 2.14 0.00; Al 9.52 2.14 0.00; Al 6.80 6.41 0.00; Al 1.36 6.41 0.00; Al 4.08 10.69 0.00; Al -1.36 10.69 0.00"}, "layers": [{"copies": 1, "per_nm²": 0.7, "each_further_copy_eV": {"rev-vdW-DF2": -2.13, "r²SCAN+rVV10": -1.94, "optB88-vdW": -2.14, "RPBE": -1.79, "range": "0.35 eV, 18% of their mean size (0.20 eV without RPBE)", "signs": "agree"}, "in_rev-vdW-DF2": {"copies_by_their_bonds": {"C to 1 Al": 1}, "bonds_to_the_slab_Å": {"C–Al": "2.00"}, "mean_bader_charge_e": -0.73, "work_function_eV": 4.21, "largest_move_of_a_slab_atom_Å": 0.32, "the_last_copy's_wavenumbers_cm-1": "36 76 98 458 589 635 1149 1387 1396 2909 2982 3000", "structure_Å": "C 4.05 10.68 2.32"}}, {"copies": 4, "per_nm²": 2.9, "each_further_copy_eV": {"rev-vdW-DF2": -2.04, "r²SCAN+rVV10": -1.84, "optB88-vdW": -2.06, "RPBE": -1.69, "range": "0.37 eV, 19% of their mean size (0.22 eV without RPBE)", "signs": "agree"}, "mean_of_all_copies_eV": {"rev-vdW-DF2": -2.06, "r²SCAN+rVV10": -1.86, "optB88-vdW": -2.08, "RPBE": -1.72}, "in_rev-vdW-DF2": {"copies_by_their_bonds": {"C to 1 Al": 4}, "bonds_to_the_slab_Å": {"C–Al": "2.00"}, "to_the_nearest_other_copy_Å": "4.12 to 4.13", "mean_bader_charge_e": -0.71, "work_function_eV": 4.68, "largest_move_of_a_slab_atom_Å": 0.33, "the_last_copy's_wavenumbers_cm-1": "19 76 96 461 593 635 1151 1387 1393 2914 2987 3004", "structure_Å": "C 1.44 10.76 2.32; C 4.17 2.05 2.32; C 9.59 2.06 2.32; C 6.88 10.76 2.32"}}, {"copies": 6, "per_nm²": 4.3, "each_further_copy_eV": {"rev-vdW-DF2": -1.94, "r²SCAN+rVV10": -1.74, "optB88-vdW": -1.96, "RPBE": -1.57, "range": "0.39 eV, 22% of their mean size (0.22 eV without RPBE)", "signs": "agree"}, "mean_of_all_copies_eV": {"rev-vdW-DF2": -2.02, "r²SCAN+rVV10": -1.82, "optB88-vdW": -2.04, "RPBE": -1.67}, "in_rev-vdW-DF2": {"copies_by_their_bonds": {"C to 1 Al": 6}, "bonds_to_the_slab_Å": {"C–Al": "2.00"}, "to_the_nearest_other_copy_Å": "4.36 to 4.38", "mean_bader_charge_e": -0.7, "work_function_eV": 4.85, "largest_move_of_a_slab_atom_Å": 0.33, "the_last_copy's_wavenumbers_cm-1": "46 73 97 456 588 635 1147 1388 1391 2913 2987 3005", "structure_Å": "C 4.19 2.03 2.30; C 9.59 2.04 2.30; C -1.41 10.77 2.30; C -1.37 6.41 2.33; C 4.05 6.41 2.33; C 4.03 10.78 2.30"}}, {"copies": 8, "per_nm²": 5.7, "each_further_copy_eV": {"rev-vdW-DF2": -1.76, "r²SCAN+rVV10": -1.64, "optB88-vdW": -1.75, "RPBE": -1.17, "range": "0.59 eV, 37% of their mean size (0.12 eV without RPBE)", "signs": "agree"}, "mean_of_all_copies_eV": {"rev-vdW-DF2": -1.96, "r²SCAN+rVV10": -1.77, "optB88-vdW": -1.97, "RPBE": -1.54}, "in_rev-vdW-DF2": {"copies_by_their_bonds": {"C to 1 Al": 7, "C to 2 Al": 1}, "bonds_to_the_slab_Å": {"C–Al": "2.00 to 2.21"}, "to_the_nearest_other_copy_Å": "3.27 to 4.14", "mean_bader_charge_e": -0.71, "work_function_eV": 4.71, "largest_move_of_a_slab_atom_Å": 0.31, "the_last_copy_is_bonded": "C to 1 Al", "the_last_copy's_wavenumbers_cm-1": "90 141 175 449 590 631 1151 1382 1389 2917 2988 3009", "structure_Å": "C 9.43 2.21 2.30; C -1.23 10.15 2.15; C 4.04 2.20 2.31; C 1.90 11.07 2.20; C 8.17 6.12 1.75; C 1.14 6.37 2.26; C 4.48 6.86 2.20; C 6.36 10.55 2.22"}}, {"per_nm²": 7.2, "each_further_copy_eV": {"rev-vdW-DF2": -1.66, "r²SCAN+rVV10": -1.5, "optB88-vdW": -1.66, "RPBE": -0.94, "range": "0.72 eV, 50% of their mean size (0.16 eV without RPBE)", "signs": "agree"}, "mean_of_all_copies_eV": {"r²SCAN+rVV10": -1.72, "optB88-vdW": -1.91, "RPBE": -1.42}, "in_rev-vdW-DF2": {"copies_by_their_bonds": {"C to 1 Al": 9, "C to 1 Al and 1 Ta; H to 1 Ta": 1}, "bonds_to_the_slab_Å": {"C–Al": "2.01 to 2.03", "C–Ta": "2.73", "H–Ta": "2.24"}, "to_the_nearest_other_copy_Å": "3.13 to 3.40", "mean_bader_charge_e": -0.69, "work_function_eV": 4.8, "largest_move_of_a_slab_atom_Å": 0.4, "the_last_copy_is_bonded": "C to 1 Al", "the_last_copy's_wavenumbers_cm-1": "109 116 238 445 598 625 1138 1386 1401 2933 3015 3046", "structure_Å": "C 3.63 10.73 2.22; C 9.23 5.60 2.13; C 4.37 6.34 2.23; C -0.78 10.42 2.16; C 10.19 1.77 2.15; C 3.55 2.32 2.17; C 1.19 6.98 2.13; C 7.20 7.81 1.26; C 6.92 11.10 2.21; C 6.86 2.43 2.23"}}, {"per_nm²": 8.6, "each_further_copy_eV": {"rev-vdW-DF2": -1.39, "r²SCAN+rVV10": -1.33, "optB88-vdW": -1.33, "RPBE": -0.5, "range": "0.89 eV, 78% of their mean size (0.06 eV without RPBE)", "signs": "agree"}, "mean_of_all_copies_eV": {"r²SCAN+rVV10": -1.65, "RPBE": -1.27}, "in_rev-vdW-DF2": {"copies_by_their_bonds": {"C to 1 Al": 9, "C to 1 Al and 1 Ta; H to 1 Ta": 3}, "bonds_to_the_slab_Å": {"C–Al": "2.01 to 2.03", "C–Ta": "2.74 to 2.76", "H–Ta": "2.21 to 2.27"}, "to_the_nearest_other_copy_Å": "3.06 to 3.22", "mean_bader_charge_e": -0.69, "work_function_eV": 4.65, "largest_move_of_a_slab_atom_Å": 0.38, "the_last_copy_is_bonded": "C to 1 Al and 1 Ta; H to 1 Ta", "the_last_copy's_wavenumbers_cm-1": "229 270 366 469 575 668 1206 1286 1391 2596 3001 3067", "structure_Å": "C 3.71 10.48 2.19; C 9.15 5.80 2.11; C 4.34 6.27 2.21; C -1.04 10.03 2.12; C 9.84 1.53 2.17; C 3.75 2.30 2.19; C 1.20 6.95 2.13; C 7.01 7.82 1.20; C 6.88 11.01 2.23; C 6.91 2.62 2.17; C 1.05 12.09 1.24; C 1.03 3.59 1.23"}}, {"copies": 14, "mean_of_all_copies_eV": {"rev-vdW-DF2": -1.68, "r²SCAN+rVV10": -1.52, "optB88-vdW": -1.68, "RPBE": -1.1}, "in_rev-vdW-DF2": {"copies_by_their_bonds": {"C to 1 Al and 1 Ta; H to 1 Ta": 2, "C to 1 Al and 1 Ta": 1, "C to 1 Al; H to 1 Ta": 1}, "bonds_to_the_slab_Å": {"C–Al": "1.99 to 2.21", "C–Ta": "2.54 to 2.77", "H–Ta": "2.19 to 2.21"}, "to_the_nearest_other_copy_Å": "2.96 to 3.09", "work_function_eV": 4.67, "largest_move_of_a_slab_atom_Å": 1.44, "the_last_copy_is_bonded": "C to 1 Al and 1 Ta; H to 1 Ta", "the_last_copy's_wavenumbers_cm-1": "249 268 397 473 589 669 1221 1290 1402 2588 3000 3081", "structure_Å": "C 6.50 10.21 2.05; C 6.98 2.67 2.21; C -0.72 4.65 1.24; C 1.32 6.62 2.15; C -1.56 11.32 2.18; C 3.76 11.55 2.09; C 4.06 1.68 2.17; C 1.18 10.12 2.19; C 9.15 0.76 1.21; C 1.00 2.14 2.21; C 4.22 7.92 2.95; C 6.95 6.10 2.06; C 4.01 5.33 1.27; C -1.65 7.92 1.20"}}, {"copies": 18, "per_nm²": 12.9, "mean_of_all_copies_eV": {"rev-vdW-DF2": -1.44, "r²SCAN+rVV10": -1.26, "optB88-vdW": -1.45, "RPBE": -0.8}, "in_rev-vdW-DF2": {"copies_by_their_bonds": {"C to 1 Al; H to 1 Ta": 6}, "bonds_to_the_slab_Å": {"C–Al": "2.00 to 2.04", "H–Ta": "2.01"}, "to_the_nearest_other_copy_Å": "3.09 to 3.15", "mean_bader_charge_e": -0.75, "work_function_eV": 4.49, "largest_move_of_a_slab_atom_Å": 1.53, "the_last_copy_is_bonded": "C to 1 Al", "the_last_copy's_wavenumbers_cm-1": "223 250 353 464 657 671 1190 1403 1409 2932 3002 3040", "structure_Å": "C 1.46 1.89 2.11; C 6.89 1.89 2.11; C 9.67 3.07 0.92; C -1.21 11.62 0.92; C 4.23 11.62 0.92; C 1.39 4.85 2.98; C 6.83 4.85 2.98; C -1.33 9.13 2.98; C 4.11 9.13 2.98; C 4.11 0.58 2.98; C -1.26 6.17 2.11; C 6.95 7.34 0.92; C 1.46 10.44 2.11; C 4.23 3.07 0.92; C 4.18 6.17 2.11; C 1.51 7.34 0.92; C 6.89 10.44 2.11; C 9.55 0.58 2.98"}}], "denser_layers": "With 19 copies DFT's relaxations left no such layer: a copy broke up (1 start). So the last row is where the search ended, and a real layer may saturate before or after it.", "lower_structures": ["In rev-vdW-DF2, with 14 in the cell, a start in which one of the slab's atoms left its site ended 1.11 eV a cell lower, so that layer is at best metastable."], "whether_the_methods_agree_on_further_copies": {"margin_eV": 0.05, "on_each_member's_sign": {"agree": 6, "disagree": 0}, "on_each_pair's_order": {"agree": 15, "disagree": 0}}, "doubts": ["Some of these results are doubtful; see the notes after them."], "notes_on_the_results": {"doubts": ["With 14, 18 in the cell, atoms of the slab move by up to 1.5 Å, which the listed structures don't show. So those energies include a lifting of atoms or a rebuilding of the face, which wasn't searched for itself. They can lie several eV a cell above the lowest, so no further copy's energy is listed between such a row and the next."]}, "run_times": ["a search for a fragment's layers with the learned potential PET-MAD (172 atoms): 5,309 s on 16 vCPUs (AMD EPYC).", "anneals by molecular dynamics, and relaxations with a learned potential, and not DFT, 9 runs (88 to 160 atoms): 95 to 147 s each on one shared H100.", "relaxations with a learned potential, and not DFT, 9 runs (88 to 160 atoms): 1 to 6 s each on one shared H100.", "rev-vdW-DF2 relaxation of a slab in our DFT code, 34 runs (84 to 160 atoms): 35 to 1,125 s each on 16 vCPUs (AMD EPYC).", "rev-vdW-DF2 single point on a slab in our DFT code, with a search for lower electronic states, 10 runs (84 to 156 atoms): 18 to 578 s each on 16 vCPUs (AMD EPYC).", "r²SCAN+rVV10 single point on a slab in our DFT code, with a search for lower electronic states, 9 runs (84 to 156 atoms): 126 to 250 s each on 16 vCPUs (AMD EPYC, Intel Xeon).", "optB88-vdW single point on a slab in our DFT code, with a search for lower electronic states, 9 runs (84 to 156 atoms): 29 to 107 s each on 16 vCPUs (AMD EPYC).", "RPBE single point on a slab in our DFT code, with a search for lower electronic states, 9 runs (84 to 156 atoms): 28 to 79 s each on 16 vCPUs (AMD EPYC).", "rev-vdW-DF2 force constants of an adsorbate by finite differences in our DFT code, 8 runs (88 to 156 atoms): 358 to 783 s each on 16 vCPUs (AMD EPYC)."]}